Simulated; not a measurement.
{"material": "amorphous Ga₀.₉Si₀.₁O₁.₅₅ on Si", "family": "amorphous insulators on silicon, germanium and other cubic channels", "design": {"channel": "Si", "host": "Ga", "guest": "Si", "share": 0.1, "nitrogen": 0}, "what": "band alignment of amorphous Ga₀.₉Si₀.₁O₁.₅₅ and Si(001), as the mean of 10 stacks", "method": "A stack is periodic, with two abrupt interfaces on Si(001), and has no native oxide, interlayer, hydrogen or fixed charge. The insulator has just enough extra anions to take the electrons of the faces' cut bonds. The insulator was melted and quenched between the faces by the learned potential PET-MAD, with every mass set to 25 u, under restraints that keep the channel whole, its back bonds free of anions, the anions apart and the film unpolarised. Then r²SCAN relaxed it for up to about eight steps at one k-point, with the channel's inner planes held, and lined up the two sides by the potentials at their atoms. The insulator's edges are medians over 6 cells of the glass alone, which PET-MAD quenched and r²SCAN relaxed. They are from PBE0 with 1/ε∞ of exact exchange, in one snapshot of PET-MAD's zero-point and 300 K vibrations. The channel's edges are HSE06's at r²SCAN's lattice, with the valence edge raised as spin–orbit coupling raises r²SCAN's. The code is our DFT code, but for the channel's lattice and spin–orbit shift and the glass's ε∞, which are VASP's. The optical permittivity is from r²SCAN in VASP.", "check_against_measurements": {"summary": "This method failed its check, against internal photoemission from one group on 12 channels and photoemission from seven groups on silicon. Between channels, a change in the insulator's conduction edge over the channel's valence edge was 0.68 eV off (root mean square), where 0.5 was allowed and predicting no change gives 0.70. A change of insulator was 0.69 eV off for electrons, against 0.64, and 0.87 for holes, against 0.92. Without silica, both were about twice as far off as predicting no change. Against internal photoemission, the conduction edges of insulators other than silica lay 0.5 eV too low on silicon, on average, and 0.5 eV too high on germanium. Barriers for holes were 0.7 eV too high on average, and Al₂O₃'s and HfO₂'s on silicon 0.9 to 2.3 eV too high. Nine of the alloy channels weren't compared, SiGe among them. The channel's gap, which the barrier for electrons subtracts, is unchecked, as are the density, the permittivity and the bonds.", "properties": {}}, "caveats": ["The potential feels no long-range field, and it sets where the ions near the interface end up, and so the interface's dipole. Melting eight pairs again in r²SCAN moved their mean barriers by up to 0.7 eV, and the standard errors leave that out.", "A stack has a gap if r²SCAN gives it over 0.3 eV at its one k-point. The others are averaged in, and the mean is unsound if they are the majority.", "By our own rule, a cell is partly crystallised if its cations' strongest Bragg peak is over half a perfect crystal's. Glassy ones have 0.15 to 0.4 of it, and some lie between.", "The hybrid's gaps of these glasses can miss those of real films by about 2 eV either way. Silica's is 9.9 eV against a measured 8.9 (Afanas'ev and Stesmans, 2000)."], "percent_of_stacks_with_a_gap": 0.0, "channel_gap_ev": 1.117, "values": {"electron_barrier_ev": null, "hole_barrier_ev": null, "insulator_gap_ev": 5.164, "density_g_cm3": 4.501, "optical_permittivity": 3.117}, "standard_errors_of_sampling": {"electron_barrier_ev": 0.063, "hole_barrier_ev": 0.079, "insulator_gap_ev": 0.106, "density_g_cm3": 0.07, "optical_permittivity": 0.043}, "standard_deviation_between_stacks_ev": 0.117, "with_the_glass_edges_from": {"r2scan": {"electron_barrier_ev": null, "hole_barrier_ev": null}, "hse06": {"electron_barrier_ev": null, "hole_barrier_ev": null}, "dielectric_dependent_pbe0_at_rest": {"electron_barrier_ev": null, "hole_barrier_ev": null}}, "partly_crystallised_but_counted_with_the_rest": {"stacks": "0 of 10", "cells_of_the_glass": "0 of 6"}, "definitions": "The barrier for holes is the channel's valence edge less the insulator's, and that for electrons is the insulator's conduction edge less the channel's. By our own rule, the glass's valence edge passes over one filled level for every 20 anions, which in oxides usually puts it 0.2 to 0.7 eV under the highest, and with nitrogen can put it further. Its conduction edge passes over up to as many empty levels that are spread over fewer than ten atoms.", "notes_on_the_results": {"why_null": "Most of this design's stacks have no gap, so charge can cross their interfaces and pin the line-up. The mean barriers are left null, as are those of each stack with no gap."}, "run_times": ["r²SCAN and HSE06 on the channel's crystal in our DFT code (8 atoms): 26 s on 16 vCPUs (Intel Xeon).", "melt, quench and vibrations of the glass with PET-MAD, 6 runs (125 atoms): 2,671 to 3,158 s each on 4 vCPUs (AMD EPYC).", "r²SCAN relaxation of the glass in our DFT code, 6 runs (125 atoms): 157 to 601 s each on 16 vCPUs (AMD EPYC, Intel Xeon).", "levels of the glass in our DFT code, once with HSE06 and twice with dielectric-dependent PBE0, 6 runs (125 atoms): 372 to 672 s each on 16 vCPUs (AMD EPYC).", "melt and quench of the insulator on the channel with PET-MAD, 10 runs (239 atoms): 637 to 1,332 s each on 16 vCPUs (AMD EPYC, Intel Xeon).", "r²SCAN relaxation of the stack in our DFT code, 10 runs (239 atoms): 122 to 452 s each on 16 vCPUs (AMD EPYC, Intel Xeon)."]}